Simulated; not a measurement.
{"formula": "Mg5AgIn8", "space_group": "I-4", "property": "electric field gradients and quadrupole couplings", "method": {"name": "r²SCAN", "program": "dft", "known_error": "In our tests on 74 crystals, 83 quadrupole couplings of various elements lay typically 10% from the measured ones, and within 25% four times in five, though small ones can be far off."}, "notes": ["The gradients are for atoms at rest. Vzz is the tensor's principal value of largest size. A coupling is the size of eQVzz/h, for the isotope's tabulated quadrupole moment Q (Stone, IAEA, INDC(NDS)-0833, 2021). A site's number counts its element's sites in the structure's order.", "Spin–orbit coupling is left out, which can move the gradients at and beside In. In our tests it moved some heavy elements' by next to nothing, and Bi's in Bi₂Se₃ by over half."], "caution": "Some of these results are doubtful; see the notes after them.", "structure": {"cell": {"a": 8.789, "c": 8.682}, "sites": [["Mg", "2a", 0, 0, 0], ["Mg", "8g", 0.1149, 0.3076, 0.6592], ["Ag", "2c", 0, 0.5, 0.25], ["In", "8g", 0.0625, 0.167, 0.324], ["In", "8g", 0.1144, 0.3236, 1.0006]], "relaxed_in": "r²SCAN", "starting_structure": "a calculated one from the Alexandria database"}, "values": {"sites": {"Mg1": {"Vzz_1e21_V_per_m2": 0.56, "asymmetry": 0.0, "isotope": "25Mg", "quadrupole_coupling_size_MHz": 2.71, "highest_NQR_line_MHz": 0.814}, "Mg2": {"Vzz_1e21_V_per_m2": 0.56, "asymmetry": 0.75, "isotope": "25Mg", "quadrupole_coupling_size_MHz": 2.7, "highest_NQR_line_MHz": 0.744}, "Ag": {"Vzz_1e21_V_per_m2": -2.02, "asymmetry": 0.0}, "In1": {"Vzz_1e21_V_per_m2": 4.15, "asymmetry": 0.59, "Vzz_axis": "towards a neighbouring In", "isotope": "115In", "quadrupole_coupling_size_MHz": 77.5, "highest_NQR_line_MHz": 12.5}, "In2": {"Vzz_1e21_V_per_m2": -6.95, "asymmetry": 0.54, "Vzz_axis": "at 60° to its shortest bond (to Ag)", "isotope": "115In", "quadrupole_coupling_size_MHz": 130, "highest_NQR_line_MHz": 21.1}}}, "ground_state": {"method": "r²SCAN", "program": "dft", "energy_above_hull_meV_per_atom": 75, "magnetic_order": "none"}, "notes_on_the_results": {"notes": ["By Löwdin's projections, In1's p orbital along the axis of Vzz holds 0.66 electrons, and the two across it 0.79 each on average; In2's p orbital along the axis of Vzz holds 1.03 electrons, and the two across it 0.84 each on average. These counts move charge from anions to cations, so they compare only between sites with like neighbours, and to about 0.03 electron. In our tests an imbalance of under 0.2 electron followed the gradient poorly.", "At Mg1, Mg2 and Ag, a coarser mesh of k-points may change the gradient by up to a quarter, or by 0.04 × 10²¹ V/m² where it is small."]}, "run_times": {"this_property": ["r²SCAN single point with electric field gradients, 2 runs (14 atoms): 13 s (256 k-points) and 22 s (576 k-points) on 16 vCPUs (AMD EPYC).", "r²SCAN single point (14 atoms, 256 k-points): 20 s on 16 vCPUs (AMD EPYC).", "Together these used 15 vCPU-minutes."]}}